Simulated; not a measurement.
{"formula": "Sc4Zr2S9", "space_group": "P-3c1", "property": "relaxed structure and formation energy", "method": {"name": "r²SCAN", "program": "dft", "known_error": "On compounds other than oxides and halides in our tests, it missed measured formation enthalpies by 0.06 eV per atom and volumes by 1.6% on average. Its competing phases and elements may have used any of our builds. Put on one zero, their energies agreed within 0.13 meV per atom in nine of ten, but about one magnetic run in fifty ended in another state."}, "notes": ["A learned potential took the relaxation's first steps, and DFT finished it. No distortion of lower symmetry was looked for, except any that an order of spins or orbitals brings, so the crystal may be unstable against one.", "The hull is built from a list of measured and predicted phases of these elements, in the same method. Most of those were relaxed by a learned potential and then loosely by DFT, which in a few left the potential's cell as it was.", "In our tests the cohesive energies of 22 transition metals missed by 0.4 eV per atom on average, and a compound carries its elements' errors in proportion.", "The states at the Fermi level are averaged over about 0.1 eV.", "A label such as Sc1 counts that element's sites, in the structure's order.", "The formation energy is relative to hcp Sc (ferromagnetic in r²SCAN, unlike the real metal; the moments lower that metal by about 40 meV per Sc atom), ω-Zr (lower in r²SCAN than its usual form) and orthorhombic S₈.", "Our list of phases has no other structure of this formula, so none was compared."], "values": {"formation_energy_eV_per_atom": -2.018, "energy_above_hull_meV_per_atom": 69, "cohesive_energy_eV_per_atom": 5.62, "band_gap_eV": 0.0, "states_at_fermi_level_per_eV_per_atom": 0.26, "unenhanced_sommerfeld_coefficient_mJ_per_K2_per_mol_of_atoms": 0.62, "density_g_per_cm3": 3.39, "volume_Å3_per_atom": 21.27, "magnetic_order": "none", "dimensions_of_bonding": 3, "is_polar": false, "nearest_neighbours_Å": {"Sc–S": 2.55, "Zr–S": 2.59}, "neighbours": {"Sc1": "6 S (3 at 2.55 and 3 at 2.63 Å) [ScS₆ octahedron, angles 83 to 99°]", "Sc2": "6 S (3 at 2.56 and 3 at 2.59 Å) [ScS₆ octahedron, angles 84 to 96°]", "Zr": "6 S (3 at 2.59 and 3 at 2.62 Å) and 1 Zr at 3.09 Å [ZrS₆ octahedron, angles 87 to 94°]", "S1": "2 Sc at 2.56 Å and 2 Zr at 2.59 Å", "S2": "3 Sc (1 at 2.55, 1 at 2.59 and 1 at 2.63 Å) and 1 Zr at 2.62 Å"}, "shortest_distances_of_other_pairs_Å": {"Sc–Sc": 3.34, "Sc–Zr": 3.73}, "lowest_mixture_of_other_formulas": [{"formula": "Sc2S3", "space_group": "Fddd", "share_of_atoms": 0.667, "formation_energy_eV_per_atom": -2.197, "structure_is_from": "the Materials Project"}, {"formula": "Zr2S3", "space_group": "C2/m", "share_of_atoms": 0.333, "formation_energy_eV_per_atom": -1.866, "structure_is_by_analogy": true}], "energy_above_that_mixture_meV_per_atom": 69}, "structure": {"cell": {"a": 6.452, "c": 17.697}, "sites": [["Sc", "4d", "1/3", "2/3", 0.0137], ["Sc", "4d", "1/3", "2/3", 0.3251], ["Zr", "4c", 0, 0, 0.1627], ["S", "6f", 0.3213, 0, 0.25], ["S", "12g", 0.0242, 0.3536, 0.9174]], "relaxed_in": "r²SCAN", "before_relaxation": {"source": "a calculated one from the Alexandria database", "space_group": "P-3c1", "cell": {"a": 6.45, "c": 17.83}, "sites": [["Sc", "4d", "1/3", "2/3", 0.0127], ["Sc", "4d", "1/3", "2/3", 0.3259], ["Zr", "4c", 0, 0, 0.1618], ["S", "6f", 0.3214, 0, 0.25], ["S", "12g", 0.0235, 0.352, 0.9177]]}}, "notes_on_the_results": {"notes": ["Through its 6 S, Sc1 shares a face with 1 Sc, edges with 3 Sc, and corners with 3 Sc (Sc–S–Sc 132°) and 6 Zr. Through its 6 S, Sc2 shares a face with 1 Sc, edges with 3 Zr, and corners with 6 Sc (Sc–S–Sc 127 to 132°) and 3 Zr. Through its 6 S, Zr shares a face with 1 Zr, edges with 3 Sc, and corners with 9 Sc.", "No lower state came from starting with parallel or opposed spins.", "Its Fermi level lies about 0.5 eV above a gap of about 1.4 eV, with 4 electrons between them for every 30 atoms."]}, "run_times": {"relaxation_and_ground_state": ["The learned potential PET-MAD, first guess at the structure, which DFT may not use (30 atoms): 15 s on 4 vCPUs (AMD EPYC).", "r²SCAN single point, 11 runs: from 8 s (30 atoms, 72 k-points, spin-polarised, light settings) to 2.1 min (60 atoms, 36 k-points, spin-polarised, light settings) on 16 vCPUs, summing to 5.7 min.", "r²SCAN relaxation (30 atoms, 72 k-points, 6 steps): 29 s on 16 vCPUs (Intel Xeon).", "r²SCAN single point with band energies (30 atoms, 72 k-points, bands at 57 k-points): 26 s on 16 vCPUs (Intel Xeon).", "Together these used 1.8 vCPU-hours."]}}